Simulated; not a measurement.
{"formula": "YPd2Sn2", "space_group": "I4/mmm", "property": "orbital make-up of the electronic states", "method": {"name": "r²SCAN, with Löwdin's projections of the states", "program": "our DFT code", "known_error": "In our tests on 61 crystals, our DFT code and VASP agreed within 0.05 eV on a centre and 1 point on a share nine times in ten, but another choice of orbitals often changes a share by 10 to 60% of itself, and typically moves a centre by 0.1 eV, or by 0.3 for an early metal's d and 0.7 for a metal's p."}, "notes": ["Our DFT code projects the states on free atoms' orbitals, made orthogonal by Löwdin's method, and our own script averages over energy, so counts and shares are approximate.", "A shell's centre is the mean energy of the middle 80% of its filled states, over all its element's atoms, and its marks are the means around their 10% and 90% points. Its count includes its share of the bonds, so a formally empty shell has one too.", "Energies are from the Fermi level, and states are counted down to −12 eV, or −17 for Y 4d, Sn 5s and Sn 5p. A shell may have gaps between its marks, so its centre is a mean and needn't be a level. Weight in a distant band can pull a mark far out, and the centre too.", "Densities of states are of both spins, and are converged to about 5%, except beside narrow peaks and in dips. Those at the Fermi level are averaged over about 0.1 eV, so beside a steep edge they take in its tail.", "The rest of the states lies in shells that aren't named, such as most elements' outer s, or in no orbital, as between the atoms. Most metals' empty p shells aren't projected on, so their neighbours' counts and shares take in part of that weight.", "The d shell of Y is wide enough to take in part of the neighbours' states, so its weight in the filled states and at the Fermi level can be too high.", "These states are calculated without spin–orbit coupling, which would split Sn 5p."], "caution": "The crystal's structure or ground state is in some doubt; see the notes after the results.", "structure": {"cell": {"a": 4.493, "c": 10.856}, "sites": [["Y", "2a", 0, 0, 0], ["Pd", "4d", 0, 0.5, 0.25], ["Sn", "4e", 0, 0, 0.3735]], "relaxed_in": "r²SCAN", "starting_structure": "a calculated one from the Alexandria database"}, "values": {"filled_shells": {"Y 4d": {"electrons_per_atom": 1.9, "centre_eV": -1.96, "lower_mark_eV": -6.5, "upper_mark_eV": -0.2}, "Pd 4d": {"electrons_per_atom": 9.4, "centre_eV": -3.29, "lower_mark_eV": -4.6, "upper_mark_eV": -1.8}, "Sn 5s": {"electrons_per_atom": 1.3, "centre_eV": -8.04, "lower_mark_eV": -9.6, "upper_mark_eV": -3.0}, "Sn 5p": {"electrons_per_atom": 2.9, "centre_eV": -3.14, "lower_mark_eV": -5.8, "upper_mark_eV": -0.6}}, "states_at_the_fermi_level_per_eV_per_atom": 0.49, "mean_states_per_eV_per_atom_in_ranges_from_the_fermi_level": {"−1.5 to 0 eV": 0.59, "−0.3 to 0 eV": 0.55, "0 to 0.3 eV": 0.41, "0 to 1.5 eV": 0.34}, "shares_at_the_fermi_level_percent": {"Y 4d": 36, "Sn 5p": 30, "Pd 4d": 23, "Sn 5s": 4, "the rest": 7}, "states_at_the_fermi_level_per_eV_per_atom_of_its_element": {"Y 4d": 0.88, "Pd 4d": 0.29, "Sn 5s": 0.051, "Sn 5p": 0.37}}, "ground_state": {"method": "r²SCAN", "program": "our DFT code", "energy_above_hull_meV_per_atom": 104, "magnetic_order": "none"}, "notes_on_the_results": {"notes": ["Within 1.5 eV of the Fermi level the density of states, per eV and atom and averaged over about 0.1 eV, is highest (0.71) at −0.75 eV. It stays above half of that from −1.73 to +0.38 eV, which reaches beyond those 1.5 eV. Within 1.5 eV of the Fermi level it is lowest (0.20) at +1.45 eV.", "The remaining notes are on the crystal's structure and ground state.", "Another structure of this formula, one built by analogy with a form of CePd₂Sn₂, in space group P4/nmm, lies 44 meV per atom below the crystal."]}, "run_times": {"this_property": ["Our DFT code, r²SCAN single point with density of states (5 atoms, 9×9×9 k-mesh, 16×16×16 k-mesh for the density of states): 41 s on 4 vCPUs (Intel Xeon)."]}}